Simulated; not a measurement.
{"formula": "Zn5Ga3", "space_group": "P4/mmm", "property": "relaxed structure and formation energy", "method": {"name": "r²SCAN", "program": "dft", "known_error": "On alloys and other crystals with few anions or none in our tests, it missed measured formation enthalpies by 0.05 eV per atom and volumes by 1.5% on average. Its competing phases and elements may have used any of our builds. Put on one zero, their energies agreed within 0.13 meV per atom in nine of ten, but about one magnetic run in fifty ended in another state."}, "notes": ["A learned potential took the relaxation's first steps, and DFT finished it. No distortion of lower symmetry was looked for, except any that an order of spins or orbitals brings, so the crystal may be unstable against one.", "The hull is built from a list of measured and predicted phases of these elements, in the same method. Most of those were relaxed by a learned potential and then loosely by DFT, which in a few left the potential's cell as it was.", "The states at the Fermi level are averaged over about 0.1 eV.", "A label such as Zn1 counts that element's sites, in the structure's order.", "The formation energy is relative to hcp Zn and α-Ga.", "Our list of phases has no other structure of this formula, so none was compared."], "values": {"formation_energy_eV_per_atom": 0.081, "energy_above_hull_meV_per_atom": 81, "cohesive_energy_eV_per_atom": 1.9, "band_gap_eV": 0.0, "states_at_fermi_level_per_eV_per_atom": 0.28, "unenhanced_sommerfeld_coefficient_mJ_per_K2_per_mol_of_atoms": 0.66, "density_g_per_cm3": 7.19, "volume_Å3_per_atom": 15.48, "magnetic_order": "none", "dimensions_of_bonding": 3, "is_polar": false, "nearest_neighbours_Å": {"Zn–Zn": 2.7, "Ga–Ga": 2.79}, "neighbours": {"Zn1": "4 Zn at 2.79 Å and 8 Ga at 2.83 Å [cuboctahedron]", "Zn2": "8 Zn (4 at 2.70 and 4 at 2.79 Å) and 4 Ga at 2.82 Å [cuboctahedron]", "Zn3": "8 Zn (4 at 2.70 and 4 at 2.79 Å) and 4 Ga at 2.85 Å [cuboctahedron]", "Ga1": "4 Ga at 2.79 Å and 8 Zn at 2.85 Å [cuboctahedron]", "Ga2": "4 Ga at 2.79 Å and 8 Zn (4 at 2.82 and 4 at 2.83 Å) [cuboctahedron]"}, "lowest_mixture_of_other_formulas": [{"formula": "Zn", "share_of_atoms": 0.625}, {"formula": "Ga", "share_of_atoms": 0.375}], "energy_above_that_mixture_meV_per_atom": 81}, "structure": {"cell": {"a": 2.792, "c": 15.886}, "sites": [["Zn", "1a", 0, 0, 0], ["Zn", "2g", 0, 0, 0.2547], ["Zn", "2h", 0.5, 0.5, 0.3706], ["Ga", "1b", 0, 0, 0.5], ["Ga", "2h", 0.5, 0.5, 0.1275]], "relaxed_in": "r²SCAN", "before_relaxation": {"source": "a calculated one from the Alexandria database", "space_group": "P4/mmm", "cell": {"a": 2.858, "c": 15.995}, "sites": [["Zn", "1a", 0, 0, 0], ["Zn", "2g", 0, 0, 0.254], ["Zn", "2h", 0.5, 0.5, 0.3718], ["Ga", "1b", 0, 0, 0.5], ["Ga", "2h", 0.5, 0.5, 0.1284]]}}, "notes_on_the_results": {"notes": ["The relaxed crystal is itself among the listed phases, one from Alexandria.", "No lower state came from starting with parallel spins."]}, "run_times": {"relaxation_and_ground_state": ["The learned potential PET-MAD, first guess at the structure, which DFT may not use (8 atoms): 16 s on 4 vCPUs (AMD EPYC).", "r²SCAN single point, 5 runs (8 atoms): from 9 s (324 k-points, light settings) to 17 s (324 k-points, spin-polarised, light settings) on 4 vCPUs (Intel Xeon), summing to 69 s.", "r²SCAN relaxation, 2 runs (8 atoms): 8 s (676 k-points, 6 steps) and 9 s (507 k-points, 7 steps) on 16 vCPUs (Intel Xeon).", "r²SCAN single point with band energies (8 atoms, 392 k-points, bands at 198 k-points): 6 s on 16 vCPUs (Intel Xeon).", "Together these used 12 vCPU-minutes."]}}